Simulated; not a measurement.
{"formula": "CaBi2RhO6", "space_group": "P2_1/c", "property": "surface energy and work function", "of": {"face": "(0 1 0)", "termination": "half a plane of O, with O at 0.58 Å, BiO at 1.16 Å, CaRh at 1.57 Å, BiO at 1.98 Å, O at 2.56 Å and 2 O at 3.11 Å beneath it as cut"}, "method": {"name": "r²SCAN on a slab", "program": "dft", "known_error": "In our r²SCAN tests on four faces of Fe and Ni, work functions were 0.25 to 1.0 eV too low, and Fe's mean surface energy matched measurement; other magnets' are untested."}, "notes": ["The slab was started in the crystal's magnetic order, and no other was tried at the face.", "The surface stress is rough: in our test on one face of a metal, it went from 0.8 to 1.9 N/m with the mesh and the thickness.", "The moments are sizes, for each element's outermost atoms, however deep those lie. Each is within a sphere whose radius is about 0.4 of its atom's shortest bond, so a change in that bond at the face changes the value by that alone.", "The cut leaves half of one plane on each side, and a face that ends in a whole plane can have very different values.", "The cut breaks 9.0 Bi–O (2.39 to 2.68 Å) and 9.0 Ca–O (2.31 to 2.38 Å) bonds per nm², for the two new faces together.", "The slab is bare and stoichiometric. A learned potential (PET-OMat) chose its cut and starting positions, from which r²SCAN relaxed it. A reconstruction may have been missed, and no other thickness was tried.", "The values leave out spin–orbit coupling.", "The remaining notes are on the crystal's structure and ground state.", "Without a U, r²SCAN can turn an insulating oxide or halide with moments into a metal.", "The magnetic orders were compared without spin–orbit coupling, which is strong on Rh, and can change which is lowest.", "r²SCAN can give a metal moments that are too large, or that the real one lacks, and can choose the wrong order."], "structure": {"cell": {"a": 5.494, "b": 6.149, "c": 9.741, "beta": 123.62}, "sites": [["Ca", "2a", 0, 0, 0], ["Bi", "4e", 0.2284, 0.0632, 0.7204], ["Rh", "2d", 0.5, 0, 0.5], ["O", "4e", 0.159, 0.07, 0.2719], ["O", "4e", 0.1992, 0.6607, 0.0207], ["O", "4e", 0.3921, 0.2444, 0.0805]], "relaxed_in": "r²SCAN", "starting_structure": "a calculated one from the Alexandria database", "slab": {"atoms": 40, "thickness_A": 12.3, "surface_cell": {"a": 5.49, "b": 8.11, "gamma": 90.7}}}, "values": {"surface_energy_J_per_m2": 0.86, "work_function_eV": 4.97, "tensile_surface_stress_averaged_over_directions_N_per_m": 0.6, "outer_atoms_move_out_from_slab_middle_A": {"O": -0.23}, "moment_within_spheres_of_topmost_atoms_μB": {"Rh": 0.53}, "their_moment_within_spheres_in_the_crystal_μB": {"Rh": 0.44}}, "ground_state": {"method": "r²SCAN", "program": "dft", "energy_above_hull_meV_per_atom": 40, "magnetic_order": "ferromagnetic"}, "notes_on_the_results": {"notes": ["Another cut of this face gives 0.81 J/m²."]}, "run_times": {"this_property": ["The learned potential PET-OMat, first guess at the structure, which DFT may not use (20 atoms): 14 s on 4 vCPUs (AMD EPYC).", "The learned potential PET-OMat, screening and relaxations of candidate slabs, 3 runs (at most 96 atoms): from 64 s (1 face) to 6.8 min (14 faces) on 16 vCPUs, summing to 9.8 min.", "r²SCAN relaxation in a fixed cell, 6 runs (spin-polarised, cell with vacuum): from 1.9 min (40 atoms, 30 k-points, 7 steps) to 11 min (40 atoms, 35 k-points, 13 steps) on 16 vCPUs, summing to 32 min.", "r²SCAN single point, 10 runs: from 33 s (20 atoms, 770 k-points) to 8.1 min (80 atoms, 50 k-points, spin-polarised, cell with vacuum) on 16 vCPUs, summing to 35 min.", "r²SCAN single point with band energies (40 atoms, 70 k-points, bands at 29 k-points, cell with vacuum): 2.2 min on 16 vCPUs (AMD EPYC).", "Together these used 21 vCPU-hours.", "These runs were for 5 cuts of its faces together."]}}